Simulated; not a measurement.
{"formula": "GaAlN2", "space_group": "P3m1", "property": "point defect", "of": {"defect": "interstitial H"}, "method": {"name": "r²SCAN supercell at one k-point, searched from several starting structures in PBEsol, corrected for its size, and set against HSE06's band edges", "program": "VASP 6.6.1, with our DFT code for the band edges and the permittivity, and pydefect 0.10.1 for the correction", "known_error": "Hydrogen's levels were 0.07 eV from measured ones on average in eight semiconductors, though in wide gaps it came out deep where a shallow state is also seen; formation energies were 0.5 eV off for Schottky and Frenkel pairs, nearly all in halides, and a like calculation of neutral oxygen vacancies was 0.8 eV off."}, "notes": ["Charges from +1 to −1 were calculated, in a supercell of 64 atoms whose images lie 9.8 Å apart. There, at one mean-value k-point, away from Γ, VASP relaxed twelve defect structures with PBEsol, and then, with r²SCAN, the best at each charge that the defect held. A relaxation stops, often at its first step in the second functional, once it is predicted to gain under 4 meV more in the first or 8 meV in the second, and that gain is counted. One that runs out of steps may have up to 50 meV left. The size correction (after Kumagai and Oba) uses a static permittivity of 8.6 to 9.7 by axis.", "H₂ is taken as no richer than at 1000 K and 1 bar, and all else is at 0 K.", "Only its likeliest places were calculated, so a lower one may have been missed. Only the nearest neighbours are listed, so longer bonds may be left out. HSE06 often makes so wide a gap too narrow, by a few tenths of an eV or, in the widest, by over 2 eV, so levels may lie further from one edge or both than is given, and one just inside the true gap may be missed. The edges' error also passes into the formation energies of charged states, and of those with a shallow or localised carrier.", "The remaining notes are on the crystal's structure and ground state.", "The gap in r²SCAN is typically 20 to 30% too narrow, by our tests."], "values": {"host_band_gap_eV": 4.21, "stable_charges": [1, -1], "transition_levels": [{"charges": "+1/-1", "above_valence_band_eV": 2.75, "below_conduction_band_eV": 1.46}], "formation_energy_with_fermi_level_at_valence_band_top_eV": {"+1": 0.07, "0": 3.56, "-1": 5.57}, "formation_energy_with_fermi_level_in_mid_gap_eV": 2.18, "growth_for_these_energies": {"favours_the_defect": "most", "chemical_potentials_from_elements_at_0_K_eV": {"H": -0.71}, "in_equilibrium_with": ["H₂ gas at 1000 K and 1 bar"]}}, "structure": {"cell": {"a": 3.143, "c": 5.093}, "sites": [["Ga", "1a", 0, 0, 0], ["Al", "1b", "1/3", "2/3", 0.498], ["N", "1a", 0, 0, 0.3851], ["N", "1b", "1/3", "2/3", 0.8698]], "relaxed_in": "r²SCAN", "starting_structure": "a calculated one from the Materials Project"}, "ground_state": {"method": "r²SCAN", "program": "our DFT code", "energy_above_hull_meV_per_atom": 8, "magnetic_order": "none"}, "notes_on_the_results": {"notes": ["Aligned by the mean electrostatic potential, HSE06's valence-band top lies 0.61 eV below r²SCAN's, and its conduction-band bottom 0.21 eV above r²SCAN's, whose gap is 3.39 eV with the supercell's settings. Unless it is said below, a deep level stays put while those edges move, so its depth changes by that edge's shift.", "The level (+1/−1) takes more than one electron at once (negative U), and there the charge 0 lies 0.75 eV higher.", "At a charge of +1, it has 1 N at 1.04 Å. At a charge of −1, it has 3 Al at 1.76 Å."]}, "run_times": {"this_property": ["Our DFT code, r²SCAN single point (4 atoms, 243 k-points): 3 s on 4 vCPUs (AMD EPYC 9R45).", "Our DFT code, HSE06 single point (4 atoms, 144 k-points): 5 s on 16 vCPUs (AMD EPYC).", "Our DFT code, r²SCAN single point with band energies (4 atoms, 450 k-points, bands at 4 k-points): 4 s on 4 vCPUs (AMD EPYC).", "Our DFT code, r²SCAN DFPT Γ-point phonons, permittivity and Born charges with their ground state (4 atoms, 243 k-points, further k-points of its own for the field's response): 25 s on 4 vCPUs (Intel Xeon Platinum 8259CL).", "pydefect, finite-size charge corrections, 16 runs: 2 to 3 s each on 4 vCPUs (Intel Xeon), summing to 36 s.", "Its runs, timed or not, include those on the perfect crystal, and any on an element, but not those behind its hull of competing phases."]}}